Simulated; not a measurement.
{"formula": "KTl2CdCl5", "space_group": "Immm", "property": "Bader charges", "method": {"name": "r²SCAN+rVV10, with Bader's analysis of the density", "program": "our DFT code", "known_error": "In our tests on over 100 crystals, our DFT code's and VASP's mean charges of an element differed by 0.01 e in the median, and by about 0.3 e at most, in perchlorates, where our DFT code's match a calculation with all the electrons."}, "notes": ["Sites are numbered by element in the order of the structure's list, and are given only where an element's atoms differ by 0.05 e or more.", "A Bader charge is not an oxidation state: in a salt it's usually smaller, and in an alloy it also counts how the atoms share the space.", "Our own script averages the atoms' charges, and gives any maximum of the density on a bond between two like atoms of a non-metal or metalloid to those atoms.", "The values leave out spin–orbit coupling.", "The remaining notes are on the crystal's structure and ground state.", "Without spin–orbit coupling, the gap in r²SCAN+rVV10 of a halide of Tl or Pb is typically about 10% too narrow.", "With spin–orbit coupling a gap in r²SCAN+rVV10 is usually too narrow, so it needn't be nearer the real one than the gap without."], "values": {"mean_charges_e": {"K": 0.91, "Tl": 0.75, "Cd": 1.21, "Cl": -0.72}, "charges_of_unlike_sites_e": {"Cl1": -0.68, "Cl2": -0.73}, "mean_basin_volumes_Å3": {"K": 24.8, "Tl": 32.5, "Cd": 14.9, "Cl": 32.2}}, "structure": {"cell": {"a": 5.019, "b": 7.239, "c": 15.16}, "sites": [["K", "2a", 0, 0, 0], ["Tl", "4j", 0.5, 0, 0.2931], ["Cd", "2c", 0.5, 0.5, 0], ["Cl", "2d", 0.5, 0, 0.5], ["Cl", "8l", 0, 0.2536, 0.3762]], "relaxed_in": "r²SCAN+rVV10", "starting_structure": "a calculated one from the Alexandria database"}, "ground_state": {"method": "r²SCAN+rVV10", "program": "our DFT code", "energy_above_hull_meV_per_atom": 69, "magnetic_order": "none"}, "notes_on_the_results": {"notes": ["The basins leave out 4% of the cell, where the density is under 0.001 electrons per bohr³."]}, "run_times": {"this_property": ["Our DFT code, r²SCAN+rVV10 single point with Bader charges (9 atoms, 135 k-points): 26 s on 4 vCPUs (Intel Xeon)."]}}